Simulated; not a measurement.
{"series": "Scattering at the faces of Cu (fcc), with about 8 N atoms on each nm², laid at random and annealed", "what_changes": "the face", "about": "These values are gathered from the members' own records, and the series may have further members that aren't given here. A pair of members is compared in the methods that have both. The methods disagree on it if two put it in opposite orders, each by more than any stated margin, and it's otherwise too close to tell if one is within that margin. Signs are counted likewise. A percentage is null where the mean size is within the margin. Agreement between methods doesn't show that they're right.", "quantities": [{"quantity": "drift_lost", "methods_and_checks": ["Plane-wave PAW DFT in the DFT code gave the probabilities with which the face reflects each Bloch state at the Fermi level of a half-infinite crystal into each other one. Boltzmann's equation then gave what that costs a current along the face, with the crystal's own band velocities and one mean free path for all states. Nothing is fitted. Structures were relaxed in r²SCAN (with rVV10 under a sheet), in cells about 1 nm wide, but for steps and ordered layers. A learned potential first relaxed any defects and roughness, and annealed or melted any cover that was laid at random, which may have ordered. All methods share those structures. Faces and their endings were chosen by their geometry, and not by their energies. drift_lost is 0 for a face that keeps every electron's velocity along it, and 1 for a diffuse one, and it passes 1 where electrons are turned back. One minus it is the specularity that gives a thick film the same resistivity under Fuchs' boundary condition on this crystal's own Fermi surface. That isn't the one that the free-electron formula would fit, nor the share that keeps its wavevector. The added resistivity times the thickness is for one such face on a film that is much thicker than the mean free path, and doesn't depend on that path. Both are means over the current's directions in the face, unless one is named. A point defect's cross-section is the rise in drift_lost over the flat bare face's, times the area for each defect. The atoms are frozen. Left out are roughness on scales beyond the cell, any conduction by surface states or by a covering layer itself, collisions while an electron lingers at the face, and a thin film's own quantised bands. This method missed its lab check. The main method differed from 14 measured rises in resistivity of thin single-crystal films, of 6 elemental metals, by a factor of 1.8 on average (all too low), with a guessed roughness or cover and the other face diffuse. In the one magnet it was over fourfold too low. It differed from 12 measured effects of covering or roughening a face by a factor of 2.0 on average, and on differences between one metal's covers did hardly better than predicting none. Nearly all of those measurements are from one laboratory. No compound has a firm check. Earlier calculations of scattering at faces missed too. For adsorbates in eight small cells, a cutoff of 570 eV, a thicker slab and a denser self-consistent mesh each moved drift_lost by at most 1.5%, four times the summed k-points by at most 3% (but one bare face's by 7%), and a deeper and finer relaxation by at most 6%. Cells 1.5 times as wide moved it by at most 3% for four rough faces and by +13% for an oxidised one, and raised four lone adsorbates' cross-sections by 0 to 23%. A smearing of 0.2 eV can itself change a face's reflections. Quantum wave packets, in tight-binding models fitted to DFT, were run on wide unrelaxed films 4 to 10 nm thick, with a lifetime of 15 fs. Their rise over the bulk's resistivity was the following multiple of this model's for the same finite film: 1.07 to 1.4 for rough Cu(111) and Cu(100), 1.4 to 1.6 for rough Rh(111), 1.6 to 2.4 for rough Mo(100), 0.8 to 0.9 for flat Cu(111), 1.2 to 1.3 for flat Rh(111), and 1.6 to 1.9 for flat Mo(100). On flat Cu(100) they gave a rise of 2 to 4%, where this model gives under 0.5%."], "members": [{"member": "Cu(111)", "note": "Of the 7 atoms that were laid on each sample, only 5 and 5 stayed.", "r²SCAN": 0.87, "PBEsol": 0.883, "LAK": 0.862}, {"member": "Cu(100)", "note": "Of the 8 atoms that were laid on each sample, only 6 and 4 stayed. Its two samples' drift_lost differs by 0.38.", "r²SCAN": 0.641, "PBEsol": 0.654, "LAK": 0.631}, {"member": "Cu(110)", "r²SCAN": 0.852, "PBEsol": 0.851, "LAK": 0.848}], "agreement": {"margin": 0.02, "all methods": {"on_each_member's_sign": {"agree": 3, "disagree": 0}, "on_each_pair's_order": {"agree": 2, "disagree": 0, "too_close_to_tell": 1}}, "PBEsol against r²SCAN": {"on_each_member's_sign": {"agree": 3, "disagree": 0}, "on_each_pair's_order": {"agree": 2, "disagree": 0, "too_close_to_tell": 1}, "mean_difference": 0.00833, "mean_absolute_difference_as_percent_of_the_mean_size": 1.1, "mean_absolute_difference_in_changes_between_members_as_percent_of_their_mean_size": 6.1}, "LAK against r²SCAN": {"on_each_member's_sign": {"agree": 3, "disagree": 0}, "on_each_pair's_order": {"agree": 2, "disagree": 0, "too_close_to_tell": 1}, "mean_difference": -0.00733, "mean_absolute_difference_as_percent_of_the_mean_size": 0.9, "mean_absolute_difference_in_changes_between_members_as_percent_of_their_mean_size": 2.6}}}, {"quantity": "one face's added resistivity times the film's thickness, in µΩ cm nm", "methods_and_checks": ["Plane-wave PAW DFT in the DFT code gave the probabilities with which the face reflects each Bloch state at the Fermi level of a half-infinite crystal into each other one. Boltzmann's equation then gave what that costs a current along the face, with the crystal's own band velocities and one mean free path for all states. Nothing is fitted. Structures were relaxed in r²SCAN (with rVV10 under a sheet), in cells about 1 nm wide, but for steps and ordered layers. A learned potential first relaxed any defects and roughness, and annealed or melted any cover that was laid at random, which may have ordered. All methods share those structures. Faces and their endings were chosen by their geometry, and not by their energies. drift_lost is 0 for a face that keeps every electron's velocity along it, and 1 for a diffuse one, and it passes 1 where electrons are turned back. One minus it is the specularity that gives a thick film the same resistivity under Fuchs' boundary condition on this crystal's own Fermi surface. That isn't the one that the free-electron formula would fit, nor the share that keeps its wavevector. The added resistivity times the thickness is for one such face on a film that is much thicker than the mean free path, and doesn't depend on that path. Both are means over the current's directions in the face, unless one is named. A point defect's cross-section is the rise in drift_lost over the flat bare face's, times the area for each defect. The atoms are frozen. Left out are roughness on scales beyond the cell, any conduction by surface states or by a covering layer itself, collisions while an electron lingers at the face, and a thin film's own quantised bands. This method missed its lab check. The main method differed from 14 measured rises in resistivity of thin single-crystal films, of 6 elemental metals, by a factor of 1.8 on average (all too low), with a guessed roughness or cover and the other face diffuse. In the one magnet it was over fourfold too low. It differed from 12 measured effects of covering or roughening a face by a factor of 2.0 on average, and on differences between one metal's covers did hardly better than predicting none. Nearly all of those measurements are from one laboratory. No compound has a firm check. Earlier calculations of scattering at faces missed too. For adsorbates in eight small cells, a cutoff of 570 eV, a thicker slab and a denser self-consistent mesh each moved drift_lost by at most 1.5%, four times the summed k-points by at most 3% (but one bare face's by 7%), and a deeper and finer relaxation by at most 6%. Cells 1.5 times as wide moved it by at most 3% for four rough faces and by +13% for an oxidised one, and raised four lone adsorbates' cross-sections by 0 to 23%. A smearing of 0.2 eV can itself change a face's reflections. Quantum wave packets, in tight-binding models fitted to DFT, were run on wide unrelaxed films 4 to 10 nm thick, with a lifetime of 15 fs. Their rise over the bulk's resistivity was the following multiple of this model's for the same finite film: 1.07 to 1.4 for rough Cu(111) and Cu(100), 1.4 to 1.6 for rough Rh(111), 1.6 to 2.4 for rough Mo(100), 0.8 to 0.9 for flat Cu(111), 1.2 to 1.3 for flat Rh(111), and 1.6 to 1.9 for flat Mo(100). On flat Cu(100) they gave a rise of 2 to 4%, where this model gives under 0.5%."], "members": [{"member": "Cu(111)", "note": "Of the 7 atoms that were laid on each sample, only 5 and 5 stayed.", "r²SCAN": 10.14, "PBEsol": 10.2, "LAK": 10.12}, {"member": "Cu(100)", "note": "Of the 8 atoms that were laid on each sample, only 6 and 4 stayed. Its two samples' drift_lost differs by 0.38.", "r²SCAN": 7.31, "PBEsol": 7.51, "LAK": 7.2}, {"member": "Cu(110)", "r²SCAN": 11.21, "PBEsol": 11.15, "LAK": 11.18}], "agreement": {"margin": 0.3, "all methods": {"on_each_member's_sign": {"agree": 3, "disagree": 0}, "on_each_pair's_order": {"agree": 3, "disagree": 0}}, "PBEsol against r²SCAN": {"on_each_member's_sign": {"agree": 3, "disagree": 0}, "on_each_pair's_order": {"agree": 3, "disagree": 0}, "mean_difference": 0.0667, "mean_absolute_difference_as_percent_of_the_mean_size": 1.1, "mean_absolute_difference_in_changes_between_members_as_percent_of_their_mean_size": 6.7}, "LAK against r²SCAN": {"on_each_member's_sign": {"agree": 3, "disagree": 0}, "on_each_pair's_order": {"agree": 3, "disagree": 0}, "mean_difference": -0.0533, "mean_absolute_difference_as_percent_of_the_mean_size": 0.6, "mean_absolute_difference_in_changes_between_members_as_percent_of_their_mean_size": 2.3}}}]}